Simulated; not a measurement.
{"formula": "NdCu2Si2", "space_group": "I4/mmm", "property": "optical response and colour of a metal", "method": {"name": "r²SCAN", "program": "our DFT code", "known_error": "In our tests on 21 metals, its reflectance near 633 nm missed the measured one by 4 percentage points in the median, but by 19 to 28 in copper, TiN and AuAl₂, and in an earlier test by 38 in VN."}, "notes": ["The spectrum is that of independent particles, without local fields or spin–orbit coupling. The free electrons' damping isn't calculated, but taken as 0.1 eV. The transitions between bands are smeared by 0.1 eV, and their lifetimes, which would smooth peaks and dips, are left out.", "A reflectance is a flat surface's at normal incidence, and the colour is that of its mirror reflection in daylight. They and ε are means over polarisations. The film is free-standing and has that mean ε, and the sunlight is AM1.5G. The sphere is far smaller than the wavelength, and a value for a range is a mean over photon energy.", "r²SCAN puts the filled d bands of Cu too high, so any transitions from them begin too low, in a true metal by some tenths of an eV. The 4f electrons of Nd are held in the core, so every transition from or to them is missing.", "The lowest plasmon is taken as the first energy at which ε₁ rises through zero with an ε₂ under 2, or under 5 if that zero is sharp. The strongest peak of energy loss can lie far higher. Over 8 eV ε₁ often grazes zero, so the plasmon can be many eV wide, and another zero could have counted. Its energy hasn't been tested against measurement.", "The remaining notes are on the crystal's structure and ground state.", "Nd is calculated as trivalent, with its 4f electrons held in the core, so their moment and levels are left out. Its PAW file is pslibrary's, regenerated with an added f projector that was set by agreement with VASP."], "values": {"unscreened_plasma_energy_of_free_electrons_eV": 5.26, "polarisation_of_plasmon_and_onset": "none, as they are those of the mean ε", "lowest_plasmon_eV": 15.73, "interband_onset_eV": null, "reflectance_percent": {"450 nm": 49, "550 nm": 48, "633 nm": 53, "650 nm": 53}, "permittivity_at_633_nm": {"ε1": 0.46, "ε2": 20}, "interband_ε2": {"0.5 eV": 14, "0.75 eV": 14, "1 eV": 12, "1.25 eV": 15, "1.5 eV": 20, "2 eV": 19, "3 eV": 14, "5 eV": 9.7}, "colour_CIELAB": {"L*": 75, "a*": 4, "b*": 1, "C*": 4}, "sunlight_absorbed_by_an_opaque_piece_percent": 46, "daylight_through_a_10_nm_film_percent": 27, "width_of_hyperbolic_range_eV": 0.0, "absorption_of_a_small_sphere_in_water_um2_per_um3": {"400 to 700 nm": 15, "700 to 1350 nm": 6.7}, "mean_interband_ε2_from_800_to_2500_nm": 15}, "structure": {"cell": {"a": 4.067, "c": 9.898}, "sites": [["Nd", "2a", 0, 0, 0], ["Cu", "4d", 0, 0.5, 0.25], ["Si", "4e", 0, 0, 0.3783]], "relaxed_in": "r²SCAN", "starting_structure": "a calculated one from the Materials Project"}, "ground_state": {"method": "r²SCAN", "program": "our DFT code", "energy_above_hull_meV_per_atom": 0, "magnetic_order_without_4f_moments": "none"}, "notes_on_the_results": {"notes": ["The free electrons' plasma energy is 5.26 eV (5.2 across c and 5.3 along c). The mean ε₁ first rises through zero at 1.11 eV, but with an ε₂ of 15 that is too damped to count as a plasmon. The lowest zero that is sharp, or has little loss, is the plasmon at 15.73 eV.", "Up to 8 eV, the mean ε₂ of the transitions between bands has a local peak of 21 at 1.7 eV. It is already over 1 at 0.3 eV, the lowest energy that is looked at, so no onset is given. A clear window, in which it stays under 1 just above the plasmon, is looked for only where the plasmon lies under 5 eV.", "Between 0.5 and 5 eV, a small sphere of it in water absorbs with its most prominent peak at 1.04 eV, where its cross-section for each volume is 8.0 μm² per μm³ and ε is −3.4 + 10i for the polarisation that absorbs most. By 5 eV that cross-section has risen further, to 53. The sphere's plasmon needs ε₁ near −3.5 and a small ε₂.", "From 3.72 eV to 4.02 eV, ε₁ is negative for one polarisation and positive for another, and that is the widest of several such stretches. But to count as hyperbolic it has to be larger in size than ε₂ in both, and no such range is 0.05 eV wide. Within that stretch it comes nearest at 3.77 eV, where ε is 0.98 + 12i across c and −1.1 + 13i along c."]}, "run_times": {"this_property": ["Our DFT code, r²SCAN single point with independent-particle optics (5 atoms, 864 k-points, 31 empty bands): 2.5 min on 4 vCPUs (AMD EPYC)."]}}